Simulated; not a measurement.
{"formula": "SrSn2As2", "space_group": "R-3m", "property": "vacancy", "of": {"defect": "Sr vacancy", "charge": 0}, "method": {"name": "r²SCAN+rVV10 supercell, relaxed in a fixed cell", "program": "dft", "known_error": "In 25 pure metals the vacancy's energy was 0.3 eV from the measured one on average and up to 1.1 eV off; no alloy or metallic compound was checked, and of magnetic compounds only two oxides, whose O vacancies were 0.3 and 0.9 eV too high."}, "notes": ["The values leave out spin–orbit coupling."], "caution": "The crystal's structure or ground state is in some doubt; see the notes after the results.", "values": {"formation_energy_with_its_atom_put_in_its_element_eV": null, "element_as": null, "change_of_net_moment_muB": null}, "structure": {"cell": {"a": 4.225, "c": 26.698}, "sites": [["Sr", "3a", 0, 0, 0], ["Sn", "6c", 0, 0, 0.2088], ["As", "6c", 0, 0, 0.4072]], "relaxed_in": "r²SCAN+rVV10", "starting_structure": "a measured one from the Crystallography Open Database"}, "ground_state": {"method": "r²SCAN+rVV10", "program": "dft", "energy_above_hull_meV_per_atom": 0, "magnetic_order": "none"}, "notes_on_the_results": {"notes": ["Its energy isn't settled. It seems to shift the Fermi level of so small a supercell, which can make its energy far too high. In a supercell of 50 atoms that repeats every 11.0 Å, the calculation gave 2.97 eV for the vacancy, against fcc Sr (space group Fm-3m, ferromagnetic in r²SCAN+rVV10, unlike the real metal; the moments lower that metal by about 8 meV per Sr atom). A lone vacancy's energy in this crystal may be very different, so nothing here counts as a value. A learned potential (PET-OMat) gave DFT its first guess.", "The remaining notes are on the crystal's structure and ground state.", "The ground state's bands, in r²SCAN+rVV10, touch or overlap only slightly, and that functional can close a real gap."]}, "run_times": {"this_property": ["The learned potential PET-OMat, relaxations of a supercell with a vacancy (49 atoms, 1 defect position): 22 s on 16 vCPUs (Intel Xeon).", "r²SCAN+rVV10 relaxation in a fixed cell, 2 runs (18 k-points, 4 steps): 37 s (50 atoms) and 41 s (49 atoms) on 16 vCPUs (AMD EPYC).", "r²SCAN+rVV10 single point, 2 runs (5 atoms): 12 s (180 k-points) and 48 s (1,200 k-points) on 4 vCPUs (AMD EPYC).", "r²SCAN+rVV10 single point, 2 runs (49 atoms): 25 s (18 k-points) and 2.1 min (120 k-points) on 16 vCPUs (AMD EPYC).", "Together these used 72 vCPU-minutes.", "Its runs, timed or not, include those on the perfect crystal, but not any shared ones behind its element's energy."]}}